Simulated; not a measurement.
{"formula": "ZnIn2CrO6", "space_group": "P1", "property": "band gap", "method": {"name": "HSE06, without phonons or spin–orbit coupling", "program": "dft", "known_error": "In our tests on 44 magnetic insulators of 3d metals, HSE06 missed the measured gap, mostly an edge of absorption, by 0.7 eV on average, and was usually too wide."}, "notes": ["The least direct gap is taken within one spin.", "HSE06's band edges were sought on its k-mesh, at points where the ground state's bands lie at or near their edges, and where its own levels pointed to a narrower gap. So a place that symmetry doesn't fix is usually taken from those bands, and is only rough.", "HSE06 with spin–orbit coupling isn't set up here for magnets.", "Spin–orbit coupling, which is left out, may change this gap.", "Coordinates of k are in the reciprocal axes of the conventional cell.", "The remaining notes are on the crystal's structure and ground state.", "r²SCAN+U can choose the wrong magnetic order, or give one to a crystal that really has none."], "structure": {"cell": {"a": 5.222, "b": 5.298, "c": 5.549, "alpha": 117.96, "beta": 90.87, "gamma": 119.04}, "sites": [["Zn", "1a", 0, 0, 0], ["In", "1a", 0.2329, 0.4644, 0.6732], ["In", "1a", 0.7437, 0.4678, 0.185], ["Cr", "1a", 0.5258, 0.0393, 0.549], ["O", "1a", 0.1799, 0.9579, 0.3493], ["O", "1a", 0.3216, 0.9576, 0.8336], ["O", "1a", 0.4456, 0.6095, 0.37], ["O", "1a", 0.6406, 0.5238, 0.8294], ["O", "1a", 0.803, 0.2002, 0.3424], ["O", "1a", 0.9044, 0.2229, 0.8379]], "relaxed_in": "r²SCAN+U (U = 1 eV on Cr)", "starting_structure": "a calculated one from the Alexandria database"}, "values": {"band_gap_eV": 2.33, "gap_type": "indirect", "valence_top_at": "near k = (0.13, 0.26, −0.58)", "conduction_bottom_at": "zone-boundary point k = (0, 0, 0.5)", "least_direct_gap_eV": 2.5, "least_direct_gap_at": "near k = (0.13, 0.26, −0.58)", "band_gap_with_spin_orbit_eV": null, "sizes_of_the_largest_moments_within_atomic_spheres_μB": {"Cr": 1.69}}, "ground_state": {"method": "r²SCAN+U", "program": "dft", "energy_above_hull_meV_per_atom": 93, "band_gap_eV": 0.84, "magnetic_order": "ferromagnetic"}, "notes_on_the_results": {"notes": ["Both edges belong to the majority spin."]}, "run_times": {"this_property": ["HSE06 single point with band energies (10 atoms, 4×4×4 k-mesh, bands at 6 k-points, spin-polarised): 36 s on 16 vCPUs (AMD EPYC)."]}}